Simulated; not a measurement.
{"formula": "C12H14I2N2O8", "space_group": "P-1", "property": "electric field gradients and quadrupole couplings", "method": {"name": "r²SCAN+rVV10", "program": "dft", "known_error": "In our tests on 74 crystals, 83 quadrupole couplings of various elements lay typically 10% from the measured ones, and within 25% four times in five, though small ones can be far off."}, "notes": ["The gradients are for atoms at rest. Vzz is the tensor's principal value of largest size. A coupling is the size of eQVzz/h, for the isotope's tabulated quadrupole moment Q (Stone, IAEA, INDC(NDS)-0833, 2021). A site's number counts its element's sites in the structure's order.", "Spin–orbit coupling is left out, which can move the gradients at and beside I. In our tests it moved some heavy elements' by next to nothing, and Bi's in Bi₂Se₃ by over half.", "Our tests had no ²H, and no ¹⁴N in a molecule. Where water or a CH₃, NH₃ or NH₄ group turns, a measured coupling is an average, and can be far smaller.", "The remaining notes are on the crystal's structure and ground state.", "In a crystal of molecules, the gap in r²SCAN+rVV10 was typically 35 to 45% narrower than by G₀W₀ in our tests."], "caution": "Some of these results are doubtful; see the notes after them.", "values": {"sites": {"C1": {"Vzz_1e21_V_per_m2": 4.66, "asymmetry": 0.13}, "C2": {"Vzz_1e21_V_per_m2": 3.99, "asymmetry": 0.46}, "C3": {"Vzz_1e21_V_per_m2": 3.36, "asymmetry": 0.25}, "C4": {"Vzz_1e21_V_per_m2": -3.73, "asymmetry": 0.66}, "C5": {"Vzz_1e21_V_per_m2": -3.71, "asymmetry": 0.64}, "C6": {"Vzz_1e21_V_per_m2": 3.01, "asymmetry": 0.14}, "H1": {"Vzz_1e21_V_per_m2": 2.69, "asymmetry": 0.09, "isotope": "2H", "quadrupole_coupling_size_MHz": 0.186, "highest_NQR_line_MHz": 0.143}, "H2": {"Vzz_1e21_V_per_m2": 2.75, "asymmetry": 0.02, "isotope": "2H", "quadrupole_coupling_size_MHz": 0.19, "highest_NQR_line_MHz": 0.143}, "H3": {"Vzz_1e21_V_per_m2": 2.6, "asymmetry": 0.09, "isotope": "2H", "quadrupole_coupling_size_MHz": 0.18, "highest_NQR_line_MHz": 0.139}, "H4": {"Vzz_1e21_V_per_m2": 2.71, "asymmetry": 0.06, "isotope": "2H", "quadrupole_coupling_size_MHz": 0.187, "highest_NQR_line_MHz": 0.143}, "H5": {"Vzz_1e21_V_per_m2": 2.61, "asymmetry": 0.09, "isotope": "2H", "quadrupole_coupling_size_MHz": 0.18, "highest_NQR_line_MHz": 0.139}, "H6": {"Vzz_1e21_V_per_m2": 2.69, "asymmetry": 0.09, "isotope": "2H", "quadrupole_coupling_size_MHz": 0.186, "highest_NQR_line_MHz": 0.144}, "H7": {"Vzz_1e21_V_per_m2": 2.87, "asymmetry": 0.04, "isotope": "2H", "quadrupole_coupling_size_MHz": 0.198, "highest_NQR_line_MHz": 0.151}, "O1": {"Vzz_1e21_V_per_m2": 18.4, "asymmetry": 0.01, "isotope": "17O", "quadrupole_coupling_size_MHz": 11.4, "highest_NQR_line_MHz": 3.42}, "O2": {"Vzz_1e21_V_per_m2": 18.3, "asymmetry": 0.04, "isotope": "17O", "quadrupole_coupling_size_MHz": 11.4, "highest_NQR_line_MHz": 3.4}, "O3": {"Vzz_1e21_V_per_m2": 17.9, "asymmetry": 0.01, "isotope": "17O", "quadrupole_coupling_size_MHz": 11.1, "highest_NQR_line_MHz": 3.32}, "O4": {"Vzz_1e21_V_per_m2": 18.1, "asymmetry": 0.04, "isotope": "17O", "quadrupole_coupling_size_MHz": 11.2, "highest_NQR_line_MHz": 3.36}, "N": {"Vzz_1e21_V_per_m2": -2.16, "asymmetry": 0.21, "isotope": "14N", "quadrupole_coupling_size_MHz": 1.07, "highest_NQR_line_MHz": 0.857}, "I": {"Vzz_1e21_V_per_m2": 0.85, "asymmetry": 0.88, "Vzz_axis": "towards a neighbouring O", "isotope": "127I", "quadrupole_coupling_size_MHz": 14.1, "highest_NQR_line_MHz": 3.81}}}, "structure": {"cell": {"a": 6.217, "b": 6.847, "c": 9.927, "alpha": 100.7, "beta": 94.93, "gamma": 97.18}, "sites": [["C", "2i", 0.0603, 0.257, 0.0519], ["C", "2i", 0.048, 0.6089, 0.5303], ["C", "2i", 0.1323, 0.6765, 0.9105], ["C", "2i", 0.1804, 0.2787, 0.2908], ["C", "2i", 0.1627, 0.6346, 0.7732], ["C", "2i", 0.2178, 0.2353, 0.1541], ["H", "2i", 0.0272, 0.2889, 0.5246], ["H", "2i", 0.0885, 0.2239, 0.9444], ["H", "2i", 0.2234, 0.633, 0.5264], ["H", "2i", 0.26, 0.6569, 0.9861], ["H", "2i", 0.2955, 0.2653, 0.3757], ["H", "2i", 0.3061, 0.58, 0.7349], ["H", "2i", 0.3696, 0.1838, 0.1281], ["O", "2i", 0.1834, 0.7888, 0.2731], ["O", "2i", 0.406, 0.9428, 0.6348], ["O", "2i", 0.4354, 0.2721, 0.8681], ["O", "2i", 0.4495, 0.3587, 0.5964], ["N", "2i", 0.0085, 0.6581, 0.676], ["I", "2i", 0.4722, 0.8061, 0.2951]], "relaxed_in": "r²SCAN+rVV10", "starting_structure": "a measured one from the Crystallography Open Database"}, "ground_state": {"method": "r²SCAN+rVV10", "program": "dft", "energy_above_hull_meV_per_atom": 579, "magnetic_order": "none"}, "notes_on_the_results": {"notes": ["By Löwdin's projections, I's p orbital along the axis of Vzz holds 0.87 electrons, and the two across it 0.86 each on average. These counts move charge from anions to cations, so they compare only between sites with like neighbours, and to about 0.03 electron. In our tests an imbalance of under 0.2 electron followed the gradient poorly.", "Where the asymmetry is near 1, Vzz's sign and axis say little.", "The remaining notes are on the crystal's structure and ground state.", "Its volume ends 7% smaller than in the measured structure from which it began. The calculation leaves out thermal and zero-point expansion."]}, "run_times": {"this_property": ["r²SCAN+rVV10 single point with electric field gradients (38 atoms, 96 k-points): 19 s on 16 vCPUs (AMD EPYC).", "r²SCAN+rVV10 single point (38 atoms, 96 k-points): 32 s on 16 vCPUs (AMD EPYC).", "Together these used 14 vCPU-minutes."]}}